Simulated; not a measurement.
{"property": "formation energy and charge levels of a defect in a 2D semiconductor or insulator", "host": "monolayer WSSe (Janus 2H)", "formula": "WSSe", "defect": "an adatom of H on the Se face", "symbol": "H_ad", "series": ["Adatoms on the Se face, in monolayer WSSe, with what is put in changing", "Monolayers with H as an adatom, with the host changing"], "method": "Plane-wave PAW DFT in our DFT code, on a free-standing monolayer that repeats only in its plane, with no symmetry and no vibrations. r²SCAN+rVV10 made 94 rough relaxations in a cell of 48 sites at one k-point, from different sites, remade bonds, random moves and net spins, and from the lowest neutral shapes among 120 relaxations in the learned potential PET-MAD and in another. r²SCAN+rVV10 relaxed the lowest few at each charge in the main cell of 108 sites at Γ, and HSE06, which has no dispersion here, relaxed the lowest few of those, and each charge's shape at the next. r²SCAN+rVV10 also tried HSE06's lowest. rev-vdW-DF2 relaxed only r²SCAN+rVV10's lowest, or failing that HSE06's. Each of these three functionals has its own lattice, which is held. Forces were brought under 0.025 eV/Å. The charges from −2 to +2 were tried. The screened hybrid is a single point on HSE06's structure. It is r²SCAN with a share of exact exchange that follows the sheet's calculated screening, from 7% at short range to 100% at long range. Spin–orbit coupling is only in the values that name it, which are single points with any moment along the normal. Each listed charge's lowest state in the main cell was tested by our DFT code's search for lower electronic states. A charged cell is corrected to a lone defect by our own form of the dielectric-slab correction (after Komsa and others, Phys. Rev. X 4, 031044), with r²SCAN+rVV10's static polarisabilities and the far atoms' potentials.", "lab_check_and_known_error": "This kind missed its lab check for levels, sites and ionisation energies, and passed it for the type of doping. The levels were measured by tunnelling in Mo and W dichalcogenides on substrates, while these sheets are free, and are themselves uncertain by 0.1 to 0.35 eV. With spin–orbit shifts added, HSE06's one-electron levels missed 21 measured depths by 0.30 eV on average (14% of the gap, against a mark of 10%), mostly by being shallower, and ordered 87% of clearly different pairs rightly. Its charge transition levels missed 12 by 0.29 eV (15%), the screened hybrid's by 0.27 (14%), and both ordered only 55% rightly. HSE06 had the measured type of doping in 24 of 26 cases, and the site, shape or spin in 10 of 14, some of them measured on thicker crystals, and two hosts' ionisation energies missed by 3% on average. Before doubtful measurements were set aside those were 25 of 29, 10 of 15 and, for three hosts, 6%. No formation energy was checked against a measurement. In r²SCAN+rVV10, and mostly in Mo and W dichalcogenides, a cell about twice as large moved formation energies and levels by 0.02 eV on average (under 1% of the mean energy or gap), though a shallow carrier's can move by 0.2. In that functional VASP repeated 49 formation energies to 0.02 eV on average (0.7% of their mean size), and 99 levels to under 0.01 eV (0.3% of the gap). In 59 cases from across this kind, a search with three times the starts found an HSE06 state that was over 0.1 eV lower (4% of a typical gap) at 10 of 195 charges, by up to 0.85 eV, though at none in a Mo or W dichalcogenide.", "definitions": "A defect counts as named while its guests stay near their sites and no other atom leaves its own by most of a bond. Other defects of the same atoms, such as swaps, weren't searched in full. Charge transition levels are thermodynamic, between the lowest shapes and spins found at each charge, and include the weakly screened energy of charging a sheet in vacuum. Of the band gaps, only the screened hybrid's and G₀W₀'s have that energy too, so a level just beyond another method's edge (a negative depth) can be inside a free sheet's gap. The screened hybrid's depths can be a few tenths of an eV too large, as its gap is mostly wider than G₀W₀'s and lacks spin–orbit coupling. A substrate or a dielectric would narrow the gap, and make donors and acceptors shallower. A carrier spreads over the cell if its mean weight on the outer half of the atoms is over 60% of that on all. A charge that is only such a carrier isn't counted, and a method that doesn't hold a charge has no value for its levels. A defect that is positive at mid-gap acts as a donor, and one that is negative as an acceptor, while a neutral one may still be a deep trap. There two charges are given where a level lies within 0.1 eV, and a neutral defect's spread carrier counts as given up. The screening length is 2π times the in-plane polarisability. One-electron levels are Kohn–Sham eigenvalues above that method's valence band, aligned by the far atoms with no charge correction. They're among the ten bands on either side of the last filled one, less those that spread over the cell. Without spin or spin–orbit coupling each holds two electrons. HSE06's solid reservoirs have r²SCAN+rVV10's cells, which are scaled to its own minimum unless they hold layers, chains or molecules. In a limit that is rich in one of the host's elements, the monolayer sets the other's, and no further compound is considered. A method in which the monolayer is unstable against its elements has no such limits. Heights count from the bent sheet, and nearest atoms are in Å from the defect's middle, with z along the normal. Moments are Hirshfeld's. A small v is a vacancy.", "notes": ["In HSE06 and r²SCAN+rVV10 neutral H_ad is metastable, since the same atoms are lower as another defect, which is described at the end. No barrier between them was calculated, and no other neutral value is of that form.", "At the charge +2, r²SCAN+rVV10 didn't hold a further hole at the defect.", "At the charge -2, r²SCAN+rVV10 didn't hold a further electron at the defect."], "host_values": {"vacuum": "Energies count from the mean of the two faces' vacuum levels. In HSE06 that of the S face, at positive z, lies 0.74 eV above the Se face's.", "lattice_constants_Å": {"HSE06": [3.222], "r²SCAN+rVV10": [3.234], "rev-vdW-DF2": [3.238]}, "bonds_in_HSE06_Å": {"W–S": [2.41], "W–Se": [2.52]}, "band_gap_eV": {"HSE06": 2.24, "screened hybrid": 2.76, "r²SCAN+rVV10": 1.85, "rev-vdW-DF2": 1.74, "r²SCAN+rVV10 with spin–orbit coupling": 1.58, "G₀W₀ from r²SCAN, on HSE06's structure": 2.54}, "valence_band_from_the_vacuum_eV": {"HSE06": -5.82, "screened hybrid": -6.12, "r²SCAN+rVV10": -5.67, "rev-vdW-DF2": -5.64, "r²SCAN+rVV10 with spin–orbit coupling": -5.43}, "static_screening_length_in_r²SCAN+rVV10_Å": 41.2, "formation_energy_eV_per_formula_unit": {"HSE06": -2.31, "r²SCAN+rVV10": -2.05, "rev-vdW-DF2": -1.95}}, "formation_energy_when_neutral_eV": {"caution": "Some of these results are doubtful; see the notes after them.", "from H₂ gas": {"HSE06": 2.06, "r²SCAN+rVV10": 2.0, "rev-vdW-DF2": 1.98}, "notes_on_the_results": {"caution": ["At the charge 0 the same atoms were 0.3 eV lower as another defect, in HSE06, which isn't counted."]}}, "energy_released_as_the_free_neutral_atom_joins_the_sheet_eV": {"HSE06": 0.2, "r²SCAN+rVV10": 0.34, "rev-vdW-DF2": 0.45}, "charge_with_the_Fermi_level_at_mid_gap": {"HSE06": "0", "screened hybrid": "0", "r²SCAN+rVV10": "0", "rev-vdW-DF2": "0"}, "charges_stable_within_the_gap": {"HSE06": [1, 0, -1], "screened hybrid": [1, 0, -1]}, "charge_transition_levels": [{"transition": "(+1/0)", "caution": "Some of these results are doubtful; see the notes after them.", "from_the_vacuum_eV": {"HSE06": -4.93, "screened hybrid": -4.98, "r²SCAN+rVV10": -4.98, "rev-vdW-DF2": -5.02, "r²SCAN+rVV10 with spin–orbit coupling": -4.99}, "above_the_valence_band_eV": {"HSE06": 0.89, "screened hybrid": 1.13, "r²SCAN+rVV10": 0.68, "rev-vdW-DF2": 0.62, "r²SCAN+rVV10 with spin–orbit coupling": 0.44}, "below_the_conduction_band_eV": {"HSE06": 1.35, "screened hybrid": 1.63, "r²SCAN+rVV10": 1.17, "rev-vdW-DF2": 1.12, "r²SCAN+rVV10 with spin–orbit coupling": 1.14}, "notes_on_the_results": {"caution": ["At the charge +1 the same atoms were 0.9 eV lower as another defect, in r²SCAN+rVV10's rough search, which isn't counted. At the charge 0 the same atoms were 0.3 eV lower as another defect, in HSE06, which isn't counted."]}}, {"transition": "(0/-1)", "caution": "Some of these results are doubtful; see the notes after them.", "from_the_vacuum_eV": {"HSE06": -4.03, "screened hybrid": -4.05, "r²SCAN+rVV10": -4.09, "rev-vdW-DF2": -4.29, "r²SCAN+rVV10 with spin–orbit coupling": -4.09}, "above_the_valence_band_eV": {"HSE06": 1.79, "screened hybrid": 2.06, "r²SCAN+rVV10": 1.58, "rev-vdW-DF2": 1.35, "r²SCAN+rVV10 with spin–orbit coupling": 1.33}, "below_the_conduction_band_eV": {"HSE06": 0.45, "screened hybrid": 0.7, "r²SCAN+rVV10": 0.27, "rev-vdW-DF2": 0.39, "r²SCAN+rVV10 with spin–orbit coupling": 0.25}, "notes_on_the_results": {"caution": ["At the charge 0 the same atoms were 0.3 eV lower as another defect, in HSE06, which isn't counted."]}}], "agreement_of_the_methods": "HSE06, r²SCAN+rVV10 and rev-vdW-DF2 agree on the sign of the formation energy from the elements, and span 0.08 eV, or 4% of the largest. HSE06, screened hybrid, r²SCAN+rVV10 and rev-vdW-DF2 agree on its charge at mid-gap. From the vacuum, the 4 functionals' (+1/0) levels span 0.09 eV, or 4% of HSE06's gap. From the vacuum, the 4 functionals' (0/-1) levels span 0.26 eV, or 12% of HSE06's gap.", "states": [{"charge": 1, "method": "HSE06", "net_spin_μB": 0, "structure": "One H lies 0.10 Å beyond the sheet's outer plane of atoms, in line with a site of W along the normal, with 1 W at 1.76 Å.", "Bader_charges_e": ["H -0.06"], "one_electron_levels_in_the_gap_eV": {"HSE06": ["2.05: empty, 73% on W, 13% on Se, 11% on S"], "r²SCAN+rVV10 with spin–orbit coupling": ["1.40 (×2): empty", "1.54 (×2): empty"]}, "charge_correction_eV": 0.77, "nearest_atoms": ["H 0.00 0.00 -1.75", "W 0.08 0.04 0.01", "Se -1.64 -0.96 -1.67", "Se 0.08 2.01 -1.66", "Se 1.79 -0.95 -1.66", "W -3.16 0.04 0.05", "W -1.53 -2.77 0.05", "Se -3.16 1.91 -1.64", "W -1.54 2.84 0.05", "Se 0.08 -3.71 -1.64", "W 1.70 -2.77 0.05", "S -1.53 -0.89 1.56", "W 1.70 2.83 0.06", "W 3.32 0.04 0.06", "S 0.08 1.89 1.56", "S 1.68 -0.89 1.56", "Se 3.32 1.91 -1.64"], "next_states_found": [{"higher_by_eV": {"HSE06": 0.11}, "net_spin_μB": 0, "structure": "One H lies 1.33 Å beyond the sheet's outer plane of atoms, in line with a site of Se along the normal, with 1 Se at 1.47 Å."}]}, {"charge": 0, "method": "HSE06", "net_spin_μB": 1, "structure": "One H lies 1.14 Å beyond the sheet's outer plane of atoms, leaning from its nearest atom, with 1 Se at 1.56 Å.", "largest_moments_μB": ["W 0.55", "H 0.13", "Se 0.11"], "Bader_charges_e": ["H -0.08"], "one_electron_levels_in_the_gap_eV": {"HSE06": ["0.44: up, filled, 53% on W, 22% on Se, 14% on S, 12% on H", "1.71: down, empty, 51% on W, 22% on Se, 14% on S, 13% on H"], "r²SCAN+rVV10 with spin–orbit coupling": ["0.29: filled", "1.08: empty"]}, "nearest_atoms": ["H 0.00 0.00 -2.78", "Se -1.04 0.60 -1.78", "Se 0.52 -2.18 -1.64", "Se 2.15 0.64 -1.64", "W -1.10 -1.22 0.02", "W 0.50 1.56 0.02", "Se -2.73 -2.16 -1.64", "Se 0.50 3.45 -1.64", "W 2.12 -1.22 0.05"], "next_states_found": [{"higher_by_eV": {"HSE06": 0.69}, "net_spin_μB": 1, "structure": "One H lies 0.07 Å beyond the sheet's outer plane of atoms, in line with a site of W along the normal, with 1 W at 1.70 Å."}]}, {"charge": -1, "method": "HSE06", "net_spin_μB": 0, "structure": "One H lies 1.19 Å beyond the sheet's outer plane of atoms, leaning from its nearest atom, with 1 Se at 1.65 Å.", "Bader_charges_e": ["H -0.21"], "one_electron_levels_in_the_gap_eV": {"HSE06": ["1.12: filled, 52% on W, 21% on Se, 14% on H, 13% on S"], "r²SCAN+rVV10 with spin–orbit coupling": ["0.86 (×2): filled"]}, "charge_correction_eV": 0.77, "nearest_atoms": ["H 0.00 0.00 -2.83", "Se 0.00 -1.30 -1.83", "Se 1.62 1.39 -1.66", "Se -1.62 1.39 -1.66", "W 1.57 -0.49 0.00", "W -1.57 -0.49 0.00", "W 0.00 2.31 0.04", "Se 3.23 -1.43 -1.64", "Se -3.23 -1.43 -1.64"]}], "lowest_neutral_shapes_of_the_search": [{"method": "r²SCAN+rVV10, roughly, in the small cell", "above_the_lowest_eV": 0.0, "net_spin_μB": 1, "structure": "One H lies 1.16 Å beyond the sheet's outer plane of atoms, leaning from its nearest atom, with 1 Se at 1.59 Å."}, {"method": "r²SCAN+rVV10, roughly, in the small cell", "above_the_lowest_eV": 0.14, "net_spin_μB": 1, "structure": "One H lies 1.11 Å beyond the sheet's outer plane of atoms, bridging two atoms, with 2 Se at 1.99 Å."}, {"method": "r²SCAN+rVV10, roughly, in the small cell", "above_the_lowest_eV": 0.43, "net_spin_μB": 1, "structure": "One H lies 1.58 Å from the sheet's middle plane, with 1 Se at 1.58 Å and 1 W at 1.91 Å. Of the host's atoms, these have drawn apart: Se–W from 2.52 to 3.10 Å."}], "the_same_neutral_atoms_as_another_defect": {"lower_by_eV": {"HSE06": 0.34, "r²SCAN+rVV10": 0.36}, "method": "HSE06", "net_spin_μB": 1, "structure": "One H lies 0.06 Å from the sheet's middle plane, bridging two atoms, with 3 W at 1.84 (×2) and 2.17 Å."}, "run_times": ["r²SCAN+rVV10 single point in our DFT code (48 atoms): 16 s on 4 vCPUs (AMD EPYC).", "r²SCAN+rVV10 rough relaxations of the search, up to eight in turn, in our DFT code, 17 runs (49 atoms): 117 to 7,607 s each on 4 vCPUs (AMD EPYC, Intel Xeon).", "relaxations with a learned potential, and not DFT (49 atoms): 8 s on one shared H100.", "relaxations with the learned potential PET-MAD, and not DFT (49 atoms): 151 s on 16 vCPUs (AMD EPYC).", "r²SCAN+rVV10 single point in our DFT code, 5 runs (108 to 109 atoms): 34 to 85 s each on 16 vCPUs (AMD EPYC, Intel Xeon).", "r²SCAN+rVV10 relaxation in our DFT code, 11 runs (109 atoms): 50 to 3,972 s each on 16 vCPUs (AMD EPYC, Intel Xeon).", "HSE06 single point in our DFT code (108 atoms): 11 s on one H200.", "HSE06 relaxation in our DFT code, 5 runs (109 atoms): 13 to 19 s each on one H200.", "r²SCAN+rVV10 search for a lower electronic state in our DFT code, 4 runs (109 atoms): 304 to 508 s each on 16 vCPUs (AMD EPYC, Intel Xeon).", "HSE06 search for a lower electronic state in our DFT code, 4 runs (109 atoms): 39 to 62 s each on one H200.", "HSE06 relaxation in our DFT code, 2 runs (109 atoms): 404 to 544 s each on 16 vCPUs (AMD EPYC, Intel Xeon).", "HSE06 search for a lower electronic state in our DFT code, in which at least one calculation stopped for want of memory (109 atoms): 2,137 s on 16 vCPUs (Intel Xeon).", "screened hybrid single point in our DFT code (108 atoms): 29 s on one H200.", "screened hybrid single point with a search for a lower electronic state in our DFT code, 3 runs (109 atoms): 46 to 108 s each on one H200.", "rev-vdW-DF2 single point in our DFT code (108 atoms): 94 s on 16 vCPUs (Intel Xeon).", "rev-vdW-DF2 relaxation with a search for a lower electronic state in our DFT code, 3 runs (109 atoms): 83 to 262 s each on 16 vCPUs (AMD EPYC, Intel Xeon).", "r²SCAN+rVV10 spin–orbit single point in our DFT code (108 atoms): 13 s on one H200.", "r²SCAN+rVV10 spin–orbit single point with a search for a lower electronic state in our DFT code, 3 runs (109 atoms): 18 to 34 s each on one H200."]}